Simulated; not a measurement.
{"formula": "Ca3Sn2O7", "space_group": "Cmc2_1", "property": "infrared spectrum", "method": {"name": "r²SCAN, from the harmonic vibrations at Γ and the Born charges", "program": "dft", "known_error": "In our tests of r²SCAN on 200 measured infrared and Raman lines of 41 crystals, half of the frequencies were within 1.6% and nine in ten within 7%, soft ones worst, but no intensity was compared with a measurement."}, "notes": ["By symmetry, the optical modes are 17A2, seen in Raman spectra alone; and 18A1 + 16B1 + 18B2, seen in both Raman and infrared spectra.", "Only a few kinds of bond are examined in naming a mode's motion, so it may also stretch others.", "The lines are at their harmonic, transverse frequencies. Stability away from Γ wasn't calculated. Intensities are areas, averaged over directions and for a mole of the formula as it's written. A relative one has the largest as 100, and is null where symmetry forbids the line. Brackets give the direction of the field that is absorbed. Only the main shares of the kinetic energy are given.", "The values leave out spin–orbit coupling.", "The remaining notes are on the crystal's structure and ground state.", "The gap in r²SCAN is typically 20 to 30% too narrow, by our tests."], "caution": "Some of these results are doubtful; see the notes after them.", "values": {"infrared_active_lines": 52, "strongest_line_cm-1": 388, "its_intensity_km_per_mol": 903, "total_intensity_km_per_mol": 8570, "highest_polar_longitudinal_frequency_cm-1": 707, "lines": [{"frequency_cm-1": 96, "symmetry": "A2", "relative_intensity": null, "raman_active": true, "kinetic_energy": "Sn 62%, O 25%"}, {"frequency_cm-1": 98, "symmetry": "B1 (∥ a)", "relative_intensity": 3, "raman_active": true, "kinetic_energy": "Sn 62%, O 24%"}, {"frequency_cm-1": 132, "symmetry": "A1 (∥ c)", "relative_intensity": 8, "raman_active": true, "kinetic_energy": "Ca 50%, Sn 36%"}, {"frequency_cm-1": 144, "symmetry": "A1 (∥ c)", "relative_intensity": 0, "raman_active": true, "kinetic_energy": "O 52%, Ca 45%"}, {"frequency_cm-1": 150, "symmetry": "A2", "relative_intensity": null, "raman_active": true, "kinetic_energy": "Ca 57%, Sn 31%"}, {"frequency_cm-1": 155, "symmetry": "B1 (∥ a)", "relative_intensity": 11, "raman_active": true, "kinetic_energy": "O 48%, Ca 31%, Sn 21%"}, {"frequency_cm-1": 157, "symmetry": "B2 (∥ b)", "relative_intensity": 1, "raman_active": true, "kinetic_energy": "Ca 47%, Sn 38%"}, {"frequency_cm-1": 163, "symmetry": "B2 (∥ b)", "relative_intensity": 0, "raman_active": true, "kinetic_energy": "Ca 82%"}, {"frequency_cm-1": 166, "symmetry": "A2", "relative_intensity": null, "raman_active": true, "kinetic_energy": "Sn 61%, Ca 27%"}, {"frequency_cm-1": 168, "symmetry": "A1 (∥ c)", "relative_intensity": 0, "raman_active": true, "kinetic_energy": "Ca 63%, O 25%"}, {"frequency_cm-1": 175, "symmetry": "A2", "relative_intensity": null, "raman_active": true, "kinetic_energy": "Ca 72%, Sn 19%"}, {"frequency_cm-1": 180, "symmetry": "A1 (∥ c)", "relative_intensity": 6, "raman_active": true, "kinetic_energy": "Sn 62%, O 25%"}, {"frequency_cm-1": 182, "symmetry": "B2 (∥ b)", "relative_intensity": 33, "raman_active": true, "kinetic_energy": "O 52%, Ca 40%"}, {"frequency_cm-1": 202, "symmetry": "B2 (∥ b)", "relative_intensity": 4, "raman_active": true, "kinetic_energy": "Sn 55%, Ca 37%"}, {"frequency_cm-1": 204, "symmetry": "B1 (∥ a)", "relative_intensity": 3, "raman_active": true, "kinetic_energy": "Ca 52%, O 42%"}, {"frequency_cm-1": 206, "symmetry": "B1 (∥ a)", "relative_intensity": 42, "raman_active": true, "kinetic_energy": "Ca 44%, O 34%, Sn 21%"}, {"frequency_cm-1": 209, "symmetry": "A1 (∥ c)", "relative_intensity": 4, "raman_active": true, "kinetic_energy": "Ca 67%, Sn 29%"}, {"frequency_cm-1": 213, "symmetry": "A2", "relative_intensity": null, "raman_active": true, "kinetic_energy": "O 50%, Ca 44%"}, {"frequency_cm-1": 216, "symmetry": "B1 (∥ a)", "relative_intensity": 7, "raman_active": true, "kinetic_energy": "Ca 41%, Sn 34%, O 25%"}, {"frequency_cm-1": 222, "symmetry": "B2 (∥ b)", "relative_intensity": 2, "raman_active": true, "kinetic_energy": "O 44%, Ca 31%, Sn 24%"}, {"frequency_cm-1": 222, "symmetry": "A2", "relative_intensity": null, "raman_active": true, "kinetic_energy": "Ca 64%, O 21%, Sn 16%"}, {"frequency_cm-1": 235, "symmetry": "B1 (∥ a)", "relative_intensity": 2, "raman_active": true, "kinetic_energy": "Ca 82%"}, {"frequency_cm-1": 238, "symmetry": "A2", "relative_intensity": null, "raman_active": true, "kinetic_energy": "O 56%, Ca 23%, Sn 21%"}, {"frequency_cm-1": 245, "symmetry": "A1 (∥ c)", "relative_intensity": 5, "raman_active": true, "kinetic_energy": "O 56%, Ca 39%"}, {"frequency_cm-1": 246, "symmetry": "B2 (∥ b)", "relative_intensity": 0, "raman_active": true, "kinetic_energy": "Ca 84%"}, {"frequency_cm-1": 248, "symmetry": "A1 (∥ c)", "relative_intensity": 0, "raman_active": true, "kinetic_energy": "Ca 61%, O 36%"}, {"frequency_cm-1": 255, "symmetry": "B2 (∥ b)", "relative_intensity": 3, "raman_active": true, "kinetic_energy": "Ca 59%, Sn 31%"}, {"frequency_cm-1": 262, "symmetry": "B1 (∥ a)", "relative_intensity": 13, "raman_active": true, "kinetic_energy": "O 73%"}, {"frequency_cm-1": 267, "symmetry": "B2 (∥ b)", "relative_intensity": 41, "raman_active": true, "kinetic_energy": "O 77%"}, {"frequency_cm-1": 269, "symmetry": "A1 (∥ c)", "relative_intensity": 7, "raman_active": true, "kinetic_energy": "O 86%"}, {"frequency_cm-1": 270, "symmetry": "A2", "relative_intensity": null, "raman_active": true, "kinetic_energy": "Ca 56%, O 32%"}, {"frequency_cm-1": 293, "symmetry": "A1 (∥ c)", "relative_intensity": 69, "raman_active": true, "kinetic_energy": "Ca 56%, O 43%"}, {"frequency_cm-1": 295, "symmetry": "A2", "relative_intensity": null, "raman_active": true, "kinetic_energy": "Sn 42%, O 30%, Ca 28%"}, {"frequency_cm-1": 295, "symmetry": "B2 (∥ b)", "relative_intensity": 0, "raman_active": true, "kinetic_energy": "O 53%, Ca 34%"}, {"frequency_cm-1": 297, "symmetry": "A1 (∥ c)", "relative_intensity": 79, "raman_active": true, "kinetic_energy": "O 74%, Sn 16%"}, {"frequency_cm-1": 299, "symmetry": "B1 (∥ a)", "relative_intensity": 1, "raman_active": true, "kinetic_energy": "Ca 35%, O 33%, Sn 32%"}, {"frequency_cm-1": 309, "symmetry": "A1 (∥ c)", "relative_intensity": 25, "raman_active": true, "kinetic_energy": "Ca 38%, Sn 37%, O 25%"}, {"frequency_cm-1": 313, "symmetry": "B1 (∥ a)", "relative_intensity": 0, "raman_active": true, "kinetic_energy": "O 44%, Ca 31%, Sn 25%"}, {"frequency_cm-1": 331, "symmetry": "A2", "relative_intensity": null, "raman_active": true, "kinetic_energy": "O 90%"}, {"frequency_cm-1": 334, "symmetry": "B2 (∥ b)", "relative_intensity": 47, "raman_active": true, "kinetic_energy": "O 75%, Ca 20%"}, {"frequency_cm-1": 337, "symmetry": "B1 (∥ a)", "relative_intensity": 8, "raman_active": true, "kinetic_energy": "O 85%"}, {"frequency_cm-1": 348, "symmetry": "A1 (∥ c)", "relative_intensity": 18, "raman_active": true, "kinetic_energy": "O 82%"}, {"frequency_cm-1": 355, "symmetry": "B2 (∥ b)", "relative_intensity": 48, "raman_active": true, "kinetic_energy": "O 75%, Sn 15%"}, {"frequency_cm-1": 370, "symmetry": "A2", "relative_intensity": null, "raman_active": true, "kinetic_energy": "O 81%"}, {"frequency_cm-1": 381, "symmetry": "B2 (∥ b)", "relative_intensity": 79, "raman_active": true, "kinetic_energy": "O 77%, Sn 17%"}, {"frequency_cm-1": 385, "symmetry": "A1 (∥ c)", "relative_intensity": 3, "raman_active": true, "kinetic_energy": "O 86%"}, {"frequency_cm-1": 388, "symmetry": "B1 (∥ a)", "relative_intensity": 100, "raman_active": true, "kinetic_energy": "O 82%"}, {"frequency_cm-1": 405, "symmetry": "A2", "relative_intensity": null, "raman_active": true, "kinetic_energy": "O 95%"}, {"frequency_cm-1": 417, "symmetry": "B2 (∥ b)", "relative_intensity": 0, "raman_active": true, "kinetic_energy": "O 88%"}, {"frequency_cm-1": 420, "symmetry": "B1 (∥ a)", "relative_intensity": 10, "raman_active": true, "kinetic_energy": "O 89%"}, {"frequency_cm-1": 422, "symmetry": "B2 (∥ b)", "relative_intensity": 0, "raman_active": true, "kinetic_energy": "O 94%"}, {"frequency_cm-1": 428, "symmetry": "A1 (∥ c)", "relative_intensity": 3, "raman_active": true, "kinetic_energy": "O 95%"}, {"frequency_cm-1": 444, "symmetry": "A2", "relative_intensity": null, "raman_active": true, "kinetic_energy": "O 99%"}, {"frequency_cm-1": 462, "symmetry": "B2 (∥ b)", "relative_intensity": 0, "raman_active": true, "kinetic_energy": "O 99%"}, {"frequency_cm-1": 484, "symmetry": "A1 (∥ c)", "relative_intensity": 10, "raman_active": true, "kinetic_energy": "O 87%"}, {"frequency_cm-1": 492, "symmetry": "B1 (∥ a)", "relative_intensity": 0, "raman_active": true, "kinetic_energy": "O 100%", "motion": "stretches Sn–O"}, {"frequency_cm-1": 497, "symmetry": "A2", "relative_intensity": null, "raman_active": true, "kinetic_energy": "O 98%", "motion": "stretches Sn–O"}, {"frequency_cm-1": 499, "symmetry": "A1 (∥ c)", "relative_intensity": 0, "raman_active": true, "kinetic_energy": "O 100%", "motion": "stretches Sn–O"}, {"frequency_cm-1": 541, "symmetry": "B2 (∥ b)", "relative_intensity": 0, "raman_active": true, "kinetic_energy": "O 94%", "motion": "stretches Sn–O"}, {"frequency_cm-1": 579, "symmetry": "A2", "relative_intensity": null, "raman_active": true, "kinetic_energy": "O 93%", "motion": "stretches Sn–O"}, {"frequency_cm-1": 586, "symmetry": "B1 (∥ a)", "relative_intensity": 76, "raman_active": true, "kinetic_energy": "O 94%", "motion": "stretches Sn–O"}, {"frequency_cm-1": 599, "symmetry": "A1 (∥ c)", "relative_intensity": 80, "raman_active": true, "kinetic_energy": "O 95%", "motion": "stretches Sn–O"}, {"frequency_cm-1": 601, "symmetry": "B1 (∥ a)", "relative_intensity": 22, "raman_active": true, "kinetic_energy": "O 95%", "motion": "stretches Sn–O"}, {"frequency_cm-1": 609, "symmetry": "A1 (∥ c)", "relative_intensity": 3, "raman_active": true, "kinetic_energy": "O 91%", "motion": "stretches Sn–O"}, {"frequency_cm-1": 609, "symmetry": "A2", "relative_intensity": null, "raman_active": true, "kinetic_energy": "O 96%", "motion": "stretches Sn–O"}, {"frequency_cm-1": 618, "symmetry": "B2 (∥ b)", "relative_intensity": 60, "raman_active": true, "kinetic_energy": "O 96%", "motion": "stretches Sn–O"}, {"frequency_cm-1": 680, "symmetry": "B1 (∥ a)", "relative_intensity": 4, "raman_active": true, "kinetic_energy": "O 94%", "motion": "stretches Sn–O"}, {"frequency_cm-1": 701, "symmetry": "B2 (∥ b)", "relative_intensity": 0, "raman_active": true, "kinetic_energy": "O 99%", "motion": "stretches Sn–O"}, {"frequency_cm-1": 712, "symmetry": "A2", "relative_intensity": null, "raman_active": true, "kinetic_energy": "O 99%", "motion": "stretches Sn–O"}]}, "structure": {"cell": {"a": 19.661, "b": 5.561, "c": 5.72}, "sites": [["Ca", "4a", 0, 0.2362, 0], ["Ca", "8b", 0.1916, 0.2416, 0.1119], ["Sn", "8b", 0.1003, 0.2512, 0.555], ["O", "4a", 0, 0.3542, 0.5934], ["O", "8b", 0.0783, 0.0521, 0.255], ["O", "8b", 0.1212, 0.4483, 0.8524], ["O", "8b", 0.2003, 0.16, 0.5185]], "relaxed_in": "r²SCAN", "starting_structure": "a calculated one from the Materials Project"}, "ground_state": {"method": "r²SCAN", "program": "dft", "energy_above_hull_meV_per_atom": 25, "magnetic_order": "none"}, "notes_on_the_results": {"notes": ["The second strongest line, at 599 cm⁻¹, is 80% as strong as the strongest, so a small error could make them change places.", "The Born charges, as means over directions and each element's atoms, are 2.39 for Ca, 4.11 for Sn and −2.20 for O. A line's dipole needn't follow from the mean Born charges, since their principal values run from −3.01 to −1.67 for O.", "The remaining notes are on the crystal's structure and ground state.", "Learned potentials relaxed some other structures of this formula and put them higher, and DFT didn't calculate them, so one may still be lower."]}, "run_times": {"this_property": ["r²SCAN DFPT Γ-point phonons, permittivity and Born charges with their ground state (24 atoms, 36 k-points, further k-points of its own for the field's response): 83 s on 16 vCPUs (AMD EPYC)."]}}